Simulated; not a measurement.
{"formula": "K2ZnPt2O6", "space_group": "C2/m", "property": "spin–orbit splittings at the band edges", "method": {"name": "r²SCAN with spin–orbit coupling", "program": "dft", "known_error": "In our tests on 11 semiconductors with no atom heavier than tellurium, r²SCAN's split-off energies were typically 5% under the measured ones (in Carrier and Wei, arXiv:cond-mat/0403409), while its gaps are usually too narrow, and its spin splittings have had only one test against measurement (Sakano et al., arXiv:1205.3005)."}, "notes": ["The bands, and so the gap, were made self-consistent with spin–orbit coupling, with no atom moved.", "The crystal has an inversion, which with time reversal keeps every level twofold, so no band's spins are split.", "Coordinates of k are in the reciprocal axes of the conventional cell.", "The remaining notes are on the crystal's structure and ground state.", "The gap of an oxide of Zn, Cd, In or tetravalent Sn in r²SCAN is often half the real one.", "With spin–orbit coupling a gap in r²SCAN is usually too narrow, so it needn't be nearer the real one than the gap without."], "values": {"r²SCAN_gap_without_the_coupling_eV": 2.4, "r²SCAN_gap_with_the_coupling_eV": 2.3, "valence_top_at": "zone-boundary point k = (0, 1, 0)", "conduction_bottom_at": "near k = (0.68, 0, −0.31)", "valence_spin_splitting_meV": 0, "valence_spin_splitting_coefficient_α_eV_Å": 0, "conduction_spin_splitting_meV": 0, "conduction_spin_splitting_coefficient_α_eV_Å": 0}, "structure": {"cell": {"a": 5.391, "b": 9.413, "c": 6.248, "beta": 106.1}, "sites": [["K", "4g", 0, 0.1636, 0], ["Zn", "2c", 0, 0, 0.5], ["Pt", "4h", 0, 0.334, 0.5], ["O", "4i", 0.2899, 0, 0.332], ["O", "8j", 0.2248, 0.1726, 0.6673]], "relaxed_in": "r²SCAN", "starting_structure": "a calculated one from the Alexandria database"}, "ground_state": {"method": "r²SCAN", "program": "dft", "energy_above_hull_meV_per_atom": 0, "magnetic_order": "none"}, "notes_on_the_results": {"notes": ["Without the coupling, neither edge is a threefold level that lies clear of the other bands, so no split-off energy is given."]}, "run_times": {"this_property": ["r²SCAN+SOC single point with band energies (11 atoms, 80 k-points, with a search for the band edges over many further k-points): 12 s on 16 vCPUs (AMD EPYC)."]}}